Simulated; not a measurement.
{"formula": "TlBa2ReO6", "space_group": "R-3", "property": "refractive index and optical absorption", "method": {"name": "r²SCAN by independent particles, moved to HSE06's gap, without excitons, local fields, phonons or spin–orbit coupling", "program": "dft", "known_error": "In our tests on 54 crystals with direct gaps over 1.2 eV, it missed the refractive index measured below the gap by 3% on average, while Abbe numbers were about a quarter too high, and absorption near the edge was often only half the measured."}, "notes": ["If p, d or f levels of Tl and Re form a band edge, spin–orbit coupling mixes them, which can brighten a weak or forbidden transition, though not one that parity forbids.", "The onsets share the error of HSE06's gap. In our tests on 25 oxides of early transition metals to which it gave 2 to 4 eV, HSE06 missed the measured gap, mostly an edge of absorption, by 0.4 eV on average, and was usually too wide.", "Coordinates of k are in the reciprocal axes of the conventional cell.", "The remaining notes are on the crystal's structure and ground state.", "The gap in r²SCAN is typically 20 to 30% too narrow, by our tests.", "With spin–orbit coupling a gap in r²SCAN is usually too narrow, so it needn't be nearer the real one than the gap without."], "caution": "Some of these results are doubtful; see the notes after them.", "structure": {"cell": {"a": 6.39, "c": 14.371}, "sites": [["Tl", "3a", 0, 0, 0], ["Ba", "6c", 0, 0, 0.2567], ["Re", "3b", 0, 0, 0.5], ["O", "18f", 0.0331, 0.2546, 0.576]], "relaxed_in": "r²SCAN", "starting_structure": "a calculated one from the Alexandria database"}, "values": {"refractive_index_at_long_wavelengths": 2.39, "electronic_permittivity": 5.71, "refractive_index_at_589_nm": 2.7, "refractive_index_at_589_nm_by_polarisation": {"across c": 2.69, "along c": 2.71}, "birefringence_at_long_wavelengths": 0.004, "birefringence_at_589_nm": 0.016, "abbe_number": null, "onset_of_direct_absorption_at_1_per_μm_eV": 2.29, "onset_above_band_gap_eV": 0.0, "onset_of_direct_absorption_at_10_per_μm_eV": 2.61, "direct_absorption_at_589_nm_per_μm": 0, "efficiency_of_an_ideal_solar_cell_0.5_μm_thick_by_direct_absorption_percent": 16.5}, "ground_state": {"method": "r²SCAN", "program": "dft", "energy_above_hull_meV_per_atom": 28, "magnetic_order": "none"}, "notes_on_the_results": {"notes": ["Every transition is moved up by 0.61 eV, which makes the least direct gap 2.29 eV, as in HSE06. That is also its band gap.", "The transition across r²SCAN's least direct gap, at the zone-boundary point k = (0.5, 0, 0.5), is weak: its Kane energy 2|p|²/m is 0.93 eV, as a mean over polarisations (0.79 across c and 1.2 along c). The first transition at that point whose mean Kane energy is 1 eV or more lies 1.50 eV higher.", "The polarisations' onsets lie close together: their spread, from where one reaches 1 per μm to where all do, is 0.01 eV.", "Up to 9 eV, the mean ε₂, smoothed by 0.1 eV, has peaks of 5.2 at 2.9 eV, 9.2 at 4.6 eV and 4.8 at 5.7 eV.", "The mean index rises by 0.4095 from 656 to 486 nm, for an Abbe number of 4.1, which doesn't count, since the crystal absorbs at or near those wavelengths.", "Sunlight (AM1.5G) offers 9.2 mA/cm² above the band gap of 2.29 eV, of which a film 500 nm thick on a mirror, with no reflection at its front, absorbs 9.0. With only the radiative loss of a perfect absorber with that gap, a film's efficiency would be 16.5%.", "Spin–orbit coupling, which is left out, narrows the least direct gap by 0.13 eV, and may move the onsets by as much."]}, "run_times": {"this_property": ["HSE06 single point with band energies (10 atoms, 4×4×4 k-mesh, bands at 3 k-points): 15 s on 16 vCPUs (Intel Xeon).", "r²SCAN single point with independent-particle optics (10 atoms, 98 k-points, 92 bands, k·p interpolation between the k-points): 32 s on 4 vCPUs (Intel Xeon).", "r²SCAN single point with independent-particle optics (10 atoms, 98 k-points, 1 k-point for the optics, 31 empty bands): 11 s on 4 vCPUs (Intel Xeon).", "Together these used 6.9 vCPU-minutes."]}}